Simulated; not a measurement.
{"material": "amorphous Al₀.₇Ti₀.₃O₁.₂N₀.₃ on GaN", "family": "amorphous insulators on GaN and silicon carbide", "design": {"channel": "GaN", "host": "Al", "guest": "Ti", "share": 0.3, "nitrogen": 0.2}, "what": "one periodic stack of amorphous Al₀.₇Ti₀.₃O₁.₂N₀.₃ and GaN(0001), with two interfaces", "formula": "Al35Ga120Ti15H18N137O66", "method": "Quenched from the melt with the learned potential PET-MAD, and partly relaxed in r²SCAN with the channel's inner planes held. The barriers use this stack's line-up, HSE06 edges for the channel, and dielectric-dependent PBE0 edges for the vibrating glass. The channel is two mirrored halves, whose backs are capped with hydrogen and face each other across a gap.", "check_against_measurements": {"summary": "Barriers for holes were compared with 18 photoemission values from three groups, mostly of simple oxides on GaN. A change of insulator within one group's values was 0.63 eV off, against 1.03 eV for predicting no change, but among the metal oxides alone it was hardly better than predicting no change. Barriers for electrons failed the same check (1.6 eV off, no better than no change), and oxynitrides, the interface's own dipole and the other properties are unchecked.", "properties": {"barrier for holes": {"bar": "missed, with an error in a change of 0.63 eV, where 0.5 was allowed and predicting no change gives 1.03", "least_change_taken_as_resolved": "0.65 eV"}}, "failed": {"barrier for electrons": "an error in a change of 1.63 eV, against a bar of 0.50 and 1.60 for predicting no change"}}, "known_limit": "Against 12 measured cases on GaN and SiC, ten of this method's conduction edges were within about 0.8 eV, as often high as low. MgO's was about 3 eV too low, and that of an oxide of Al and Ti 1.5 eV too high. So a change in the barrier for electrons between insulators was no better than predicting none.", "caveats": ["By our own rule, a cell is partly crystallised if its cations' strongest Bragg peak is over half a perfect crystal's. Glassy ones have 0.15 to 0.4 of it, and some lie between.", "The hybrid's gaps of these glasses can miss those of real films by about 2 eV either way. Silica's is 9.9 eV against a measured 8.9 (Afanas'ev and Stesmans, 2000), and MgO's barriers on GaN are 2.3 eV for holes and 0.1 for electrons, against a measured 1.2 and 2.8 (Supardan and colleagues, 2019)."], "why_null": "On GaN, this method put the conduction edge about 3 eV too low for MgO, and 1.5 eV too high for an oxide of Al and Ti, so it gives no barrier for electrons for insulators like those.", "against_photoemission": "This very pair wasn't compared. In the check's Al₀.₆₄Ti₀.₃₆O₁.₆₈ on GaN, the insulator's conduction edge over the channel's valence edge is 1.55 eV above one group's measured value, and the barrier for holes is 0.66 eV above one group's measured value. Nitrogen moves the valence edge, and this design may miss by another amount.", "quench_ps": 13.8, "partly_crystallised": false, "strongest_bragg_peak_of_the_cations": 0.226, "barriers_ev": {"electrons": null, "holes": -0.279}, "r2scan_gap_at_one_k_point_ev": 0.532, "largest_force_left_ev_angstrom": 0.09, "structure_from_learned_potential": {"lattice_angstrom": [[9.567, 5.524, 0.0], [-9.567, 5.524, 0.0], [0.0, 0.0, 45.799]], "sites_fractional": [["Ga", 0.0039, 0.5035, 0.6129], ["Ga", 0.1662, 0.8339, 0.6117], ["Ga", 0.0013, 0.0027, 0.6162], ["Ga", 0.1796, 0.3354, 0.6138], ["Ga", 0.3325, 0.6651, 0.6113], ["Ga", 0.3319, 0.1639, 0.6122], ["Ga", 0.5033, 0.5026, 0.6147], ["Ga", 0.6683, 0.8353, 0.6089], ["Ga", 0.5046, 0.0038, 0.6113], ["Ga", 0.6704, 0.3339, 0.6102], ["Ga", 0.8405, 0.6734, 0.6118], ["Ga", 0.8385, 0.1681, 0.611], ["N", 0.1667, 0.6678, 0.5977], ["N", 0.3352, 0.9988, 0.5981], ["N", 0.166, 0.1653, 0.5987], ["N", 0.3396, 0.5018, 0.5985], ["N", 0.5001, 0.8346, 0.5975], ["N", 0.5008, 0.3344, 0.6001], ["N", 0.6683, 0.6654, 0.5982], ["N", 0.8377, 0.0012, 0.5982], ["N", 0.6716, 0.1684, 0.5971], ["N", 0.8374, 0.5031, 0.598], ["N", 0.0039, 0.8407, 0.5983], ["N", 0.01, 0.3378, 0.6005], ["Ga", 0.1664, 0.6669, 0.5555], ["Ga", 0.3333, 0.9996, 0.5557], ["Ga", 0.1656, 0.1658, 0.5564], ["Ga", 0.3344, 0.4999, 0.556], ["Ga", 0.4995, 0.8335, 0.5552], ["Ga", 0.4995, 0.3337, 0.5564], ["Ga", 0.6663, 0.6653, 0.5557], ["Ga", 0.8351, 0.0003, 0.5557], ["Ga", 0.6671, 0.1665, 0.5551], ["Ga", 0.8345, 0.501, 0.5557], ["Ga", 0.0006, 0.8352, 0.556], ["Ga", 0.0023, 0.3347, 0.5565], ["N", 0.0, 0.5, 0.5419], ["N", 0.1667, 0.8333, 0.5419], ["N", 0.0, 0.0, 0.5419], ["N", 0.1667, 0.3333, 0.5419], ["N", 0.3333, 0.6667, 0.5419], ["N", 0.3333, 0.1667, 0.5419], ["N", 0.5, 0.5, 0.5419], ["N", 0.6667, 0.8333, 0.5419], ["N", 0.5, 0.0, 0.5419], ["N", 0.6667, 0.3333, 0.5419], ["N", 0.8333, 0.6667, 0.5419], ["N", 0.8333, 0.1667, 0.5419], ["Ga", 0.0, 0.5, 0.4992], ["Ga", 0.1667, 0.8333, 0.4992], ["Ga", 0.0, 0.0, 0.4992], ["Ga", 0.1667, 0.3333, 0.4992], ["Ga", 0.3333, 0.6667, 0.4992], ["Ga", 0.3333, 0.1667, 0.4992], ["Ga", 0.5, 0.5, 0.4992], ["Ga", 0.6667, 0.8333, 0.4992], ["Ga", 0.5, 0.0, 0.4992], ["Ga", 0.6667, 0.3333, 0.4992], ["Ga", 0.8333, 0.6667, 0.4992], ["Ga", 0.8333, 0.1667, 0.4992], ["N", 0.1667, 0.6667, 0.4852], ["N", 0.3333, 1.0, 0.4852], ["N", 0.1667, 0.1667, 0.4852], ["N", 0.3333, 0.5, 0.4852], ["N", 0.5, 0.8333, 0.4852], ["N", 0.5, 0.3333, 0.4852], ["N", 0.6667, 0.6667, 0.4852], ["N", 0.8333, 1.0, 0.4852], ["N", 0.6667, 0.1667, 0.4852], ["N", 0.8333, 0.5, 0.4852], ["N", 0.0, 0.8333, 0.4852], ["N", 1.0, 0.3333, 0.4852], ["Ga", 0.1667, 0.6667, 0.4425], ["Ga", 0.3333, 1.0, 0.4425], ["Ga", 0.1667, 0.1667, 0.4425], ["Ga", 0.3333, 0.5, 0.4425], ["Ga", 0.5, 0.8333, 0.4425], ["Ga", 0.5, 0.3333, 0.4425], ["Ga", 0.6667, 0.6667, 0.4425], ["Ga", 0.8333, 1.0, 0.4425], ["Ga", 0.6667, 0.1667, 0.4425], ["Ga", 0.8333, 0.5, 0.4425], ["Ga", 0.0, 0.8333, 0.4425], ["Ga", 1.0, 0.3333, 0.4425], ["N", 0.0, 0.5, 0.4285], ["N", 0.1667, 0.8333, 0.4285], ["N", 0.0, 0.0, 0.4285], ["N", 0.1667, 0.3333, 0.4285], ["N", 0.3333, 0.6667, 0.4285], ["N", 0.3333, 0.1667, 0.4285], ["N", 0.5, 0.5, 0.4285], ["N", 0.6667, 0.8333, 0.4285], ["N", 0.5, 0.0, 0.4285], ["N", 0.6667, 0.3333, 0.4285], ["N", 0.8333, 0.6667, 0.4285], ["N", 0.8333, 0.1667, 0.4285], ["Ga", 0.0, 0.5, 0.3858], ["Ga", 0.1667, 0.8333, 0.3858], ["Ga", 0.0, 0.0, 0.3858], ["Ga", 0.1667, 0.3333, 0.3858], ["Ga", 0.3333, 0.6667, 0.3858], ["Ga", 0.3333, 0.1667, 0.3858], ["Ga", 0.5, 0.5, 0.3858], ["Ga", 0.6667, 0.8333, 0.3858], ["Ga", 0.5, 0.0, 0.3858], ["Ga", 0.6667, 0.3333, 0.3858], ["Ga", 0.8333, 0.6667, 0.3858], ["Ga", 0.8333, 0.1667, 0.3858], ["N", 0.1667, 0.6667, 0.3718], ["N", 0.3333, 1.0, 0.3718], ["N", 0.1667, 0.1667, 0.3718], ["N", 0.3333, 0.5, 0.3718], ["N", 0.5, 0.8333, 0.3718], ["N", 0.5, 0.3333, 0.3718], ["N", 0.6667, 0.6667, 0.3718], ["N", 0.8333, 1.0, 0.3718], ["N", 0.6667, 0.1667, 0.3718], ["N", 0.8333, 0.5, 0.3718], ["N", 0.0, 0.8333, 0.3718], ["N", 1.0, 0.3333, 0.3718], ["H", 0.3333, 1.0, 0.3495], ["H", 0.1667, 0.1667, 0.3495], ["H", 0.3333, 0.5, 0.3495], ["H", 0.5, 0.8333, 0.3495], ["H", 0.6667, 0.6667, 0.3495], ["H", 0.6667, 0.1667, 0.3495], ["H", 0.8333, 0.5, 0.3495], ["H", 0.0, 0.8333, 0.3495], ["H", 1.0, 0.3333, 0.3495], ["Ga", 0.9988, 0.5004, 0.0018], ["Ga", 0.1651, 0.8305, 0.0004], ["Ga", 0.9981, 0.9968, 0.001], ["Ga", 0.1516, 0.3225, 0.0003], ["Ga", 0.3302, 0.6672, 0.0005], ["Ga", 0.3335, 0.1624, 0.993], ["Ga", 0.4968, 0.4974, 0.0069], ["Ga", 0.6656, 0.8339, 0.0022], ["Ga", 0.4995, 0.0012, 0.9999], ["Ga", 0.6652, 0.333, 0.0013], ["Ga", 0.8314, 0.6639, 0.9999], ["Ga", 0.8287, 0.1697, 0.0018], ["N", 0.1662, 0.6655, 0.0151], ["N", 0.332, 0.9997, 0.0121], ["N", 0.1694, 0.1638, 0.0122], ["N", 0.3256, 0.495, 0.012], ["N", 0.4981, 0.8332, 0.0141], ["N", 0.4932, 0.3287, 0.0133], ["N", 0.6628, 0.6655, 0.0151], ["N", 0.8321, 0.0016, 0.0142], ["N", 0.6591, 0.1645, 0.0157], ["N", 0.8314, 0.4994, 0.0142], ["N", 0.9991, 0.831, 0.0143], ["N", 0.9958, 0.3346, 0.0163], ["Ga", 0.1664, 0.6668, 0.0573], ["Ga", 0.3334, 0.0008, 0.0556], ["Ga", 0.1685, 0.1662, 0.0556], ["Ga", 0.3306, 0.4993, 0.0571], ["Ga", 0.4998, 0.8342, 0.057], ["Ga", 0.4983, 0.33, 0.0568], ["Ga", 0.6679, 0.6677, 0.0579], ["Ga", 0.834, 0.0011, 0.0571], ["Ga", 0.6656, 0.166, 0.0575], ["Ga", 0.8333, 0.4999, 0.0569], ["Ga", 0.0003, 0.8331, 0.0568], ["Ga", 0.9994, 0.3337, 0.0578], ["N", 0.0, 0.5, 0.0707], ["N", 0.1667, 0.8333, 0.0707], ["N", 0.0, 0.0, 0.0707], ["N", 0.1667, 0.3333, 0.0707], ["N", 0.3333, 0.6667, 0.0707], ["N", 0.3333, 0.1667, 0.0707], ["N", 0.5, 0.5, 0.0707], ["N", 0.6667, 0.8333, 0.0707], ["N", 0.5, 0.0, 0.0707], ["N", 0.6667, 0.3333, 0.0707], ["N", 0.8333, 0.6667, 0.0707], ["N", 0.8333, 0.1667, 0.0707], ["Ga", 0.0, 0.5, 0.1134], ["Ga", 0.1667, 0.8333, 0.1134], ["Ga", 0.0, 0.0, 0.1134], ["Ga", 0.1667, 0.3333, 0.1134], ["Ga", 0.3333, 0.6667, 0.1134], ["Ga", 0.3333, 0.1667, 0.1134], ["Ga", 0.5, 0.5, 0.1134], ["Ga", 0.6667, 0.8333, 0.1134], ["Ga", 0.5, 0.0, 0.1134], ["Ga", 0.6667, 0.3333, 0.1134], ["Ga", 0.8333, 0.6667, 0.1134], ["Ga", 0.8333, 0.1667, 0.1134], ["N", 0.1667, 0.6667, 0.1274], ["N", 0.3333, 1.0, 0.1274], ["N", 0.1667, 0.1667, 0.1274], ["N", 0.3333, 0.5, 0.1274], ["N", 0.5, 0.8333, 0.1274], ["N", 0.5, 0.3333, 0.1274], ["N", 0.6667, 0.6667, 0.1274], ["N", 0.8333, 1.0, 0.1274], ["N", 0.6667, 0.1667, 0.1274], ["N", 0.8333, 0.5, 0.1274], ["N", 0.0, 0.8333, 0.1274], ["N", 1.0, 0.3333, 0.1274], ["Ga", 0.1667, 0.6667, 0.1701], ["Ga", 0.3333, 1.0, 0.1701], ["Ga", 0.1667, 0.1667, 0.1701], ["Ga", 0.3333, 0.5, 0.1701], ["Ga", 0.5, 0.8333, 0.1701], ["Ga", 0.5, 0.3333, 0.1701], ["Ga", 0.6667, 0.6667, 0.1701], ["Ga", 0.8333, 1.0, 0.1701], ["Ga", 0.6667, 0.1667, 0.1701], ["Ga", 0.8333, 0.5, 0.1701], ["Ga", 0.0, 0.8333, 0.1701], ["Ga", 1.0, 0.3333, 0.1701], ["N", 0.0, 0.5, 0.1841], ["N", 0.1667, 0.8333, 0.1841], ["N", 0.0, 0.0, 0.1841], ["N", 0.1667, 0.3333, 0.1841], ["N", 0.3333, 0.6667, 0.1841], ["N", 0.3333, 0.1667, 0.1841], ["N", 0.5, 0.5, 0.1841], ["N", 0.6667, 0.8333, 0.1841], ["N", 0.5, 0.0, 0.1841], ["N", 0.6667, 0.3333, 0.1841], ["N", 0.8333, 0.6667, 0.1841], ["N", 0.8333, 0.1667, 0.1841], ["Ga", 0.0, 0.5, 0.2268], ["Ga", 0.1667, 0.8333, 0.2268], ["Ga", 0.0, 0.0, 0.2268], ["Ga", 0.1667, 0.3333, 0.2268], ["Ga", 0.3333, 0.6667, 0.2268], ["Ga", 0.3333, 0.1667, 0.2268], ["Ga", 0.5, 0.5, 0.2268], ["Ga", 0.6667, 0.8333, 0.2268], ["Ga", 0.5, 0.0, 0.2268], ["Ga", 0.6667, 0.3333, 0.2268], ["Ga", 0.8333, 0.6667, 0.2268], ["Ga", 0.8333, 0.1667, 0.2268], ["N", 0.1667, 0.6667, 0.2408], ["N", 0.3333, 1.0, 0.2408], ["N", 0.1667, 0.1667, 0.2408], ["N", 0.3333, 0.5, 0.2408], ["N", 0.5, 0.8333, 0.2408], ["N", 0.5, 0.3333, 0.2408], ["N", 0.6667, 0.6667, 0.2408], ["N", 0.8333, 1.0, 0.2408], ["N", 0.6667, 0.1667, 0.2408], ["N", 0.8333, 0.5, 0.2408], ["N", 0.0, 0.8333, 0.2408], ["N", 1.0, 0.3333, 0.2408], ["H", 0.3333, 1.0, 0.2631], ["H", 0.1667, 0.1667, 0.2631], ["H", 0.3333, 0.5, 0.2631], ["H", 0.5, 0.8333, 0.2631], ["H", 0.6667, 0.6667, 0.2631], ["H", 0.6667, 0.1667, 0.2631], ["H", 0.8333, 0.5, 0.2631], ["H", 0.0, 0.8333, 0.2631], ["H", 1.0, 0.3333, 0.2631], ["O", 0.1941, 0.2141, 0.9221], ["Ti", 0.3503, 0.8218, 0.8361], ["O", 0.3108, 0.1234, 0.6514], ["O", 0.8052, 0.2091, 0.9643], ["O", 0.7671, 0.2489, 0.7002], ["O", 0.3477, 0.143, 0.9539], ["O", 0.97, 0.9758, 0.9606], ["O", 0.3699, 0.2668, 0.8829], ["Ti", 0.1854, 0.161, 0.6799], ["O", 0.7809, 0.0157, 0.7009], ["O", 0.0634, 0.2668, 0.9645], ["N", 0.9984, 0.0058, 0.6584], ["Al", 0.1693, 0.6757, 0.6696], ["N", 0.9723, 0.4271, 0.7463], ["Ti", 0.4844, 0.8267, 0.6646], ["O", 0.8233, 0.3208, 0.9185], ["O", 0.6158, 0.5766, 0.7423], ["Al", 0.022, 0.7481, 0.8281], ["O", 0.0895, 0.4065, 0.9162], ["Ti", 0.9821, 0.3455, 0.7824], ["Al", 0.0794, 0.1511, 0.7644], ["Ti", 0.3551, 0.0087, 0.6756], ["O", 0.2845, 0.7381, 0.9067], ["Ti", 0.1167, 0.3977, 0.7222], ["N", 0.3617, 0.1635, 0.8303], ["Ti", 0.4449, 0.1467, 0.8648], ["N", 0.898, 0.1173, 0.9144], ["Al", 0.7819, 0.639, 0.722], ["Al", 0.0144, 0.6178, 0.7364], ["Al", 0.4279, 0.2038, 0.7312], ["O", 0.7881, 0.1355, 0.8653], ["Al", 0.0319, 0.1303, 0.9394], ["Al", 0.8839, 0.7159, 0.8913], ["O", 0.1255, 0.477, 0.8126], ["O", 0.7553, 0.9093, 0.8547], ["Al", 0.7911, 0.9668, 0.784], ["O", 0.517, 0.7833, 0.7016], ["O", 0.7073, 0.3363, 0.6499], ["O", 0.3968, 0.8204, 0.7473], ["O", 0.0271, 0.0054, 0.7431], ["O", 0.2065, 0.1695, 0.7891], ["Al", 0.1864, 0.0466, 0.8148], ["O", 0.6706, 0.8686, 0.7557], ["N", 0.9348, 0.4181, 0.8677], ["O", 0.9226, 0.1459, 0.7789], ["O", 0.3783, 0.537, 0.9044], ["N", 0.8411, 0.6781, 0.6533], ["Al", 0.1165, 0.9214, 0.7329], ["O", 0.6435, 0.8126, 0.6493], ["O", 0.8293, 0.3193, 0.8009], ["Al", 0.3239, 0.5422, 0.8166], ["N", 0.3525, 0.2891, 0.703], ["O", 0.6384, 0.3261, 0.9618], ["Al", 0.4317, 0.5214, 0.7521], ["Al", 0.2292, 0.3785, 0.9053], ["O", 0.5591, 0.8386, 0.9049], ["O", 0.8305, 0.1615, 0.651], ["Ti", 0.1335, 0.6626, 0.9363], ["O", 0.1751, 0.9873, 0.6957], ["O", 0.1391, 0.3061, 0.871], ["O", 0.4239, 0.3602, 0.764], ["Al", 0.8303, 0.5075, 0.6641], ["O", 0.8123, 0.6751, 0.9616], ["Al", 0.4001, 0.6831, 0.8871], ["O", 0.3319, 0.3892, 0.8266], ["Al", 0.5028, 0.8098, 0.7778], ["N", 0.4228, 0.6199, 0.7832], ["O", 0.532, 0.0015, 0.9576], ["O", 0.2494, 0.3312, 0.6516], ["O", 0.0398, 0.7202, 0.9081], ["O", 0.9145, 0.5671, 0.8216], ["O", 0.5731, 0.2146, 0.9042], ["Al", 0.34, 0.7101, 0.7168], ["O", 0.1424, 0.8159, 0.6531], ["O", 0.974, 0.7562, 0.7104], ["Ti", 0.9567, 0.273, 0.8828], ["Al", 0.0462, 0.5351, 0.8397], ["Ti", 0.7568, 0.3761, 0.8842], ["Al", 0.2985, 0.8874, 0.7657], ["Al", 0.3982, 0.3065, 0.802], ["O", 0.3479, 0.6931, 0.96], ["N", 0.2965, 0.0087, 0.8895], ["O", 0.1358, 0.6029, 0.7077], ["O", 0.0009, 0.5337, 0.654], ["O", 0.5004, 0.9871, 0.8521], ["N", 0.3206, 0.6695, 0.652], ["Ti", 0.6495, 0.205, 0.9393], ["Al", 0.1978, 0.8203, 0.8869], ["O", 0.8826, 0.9049, 0.8031], ["O", 0.65, 0.3022, 0.8501], ["O", 0.089, 0.073, 0.8436], ["N", 0.1571, 0.7302, 0.8503], ["O", 0.7757, 0.4963, 0.7001], ["Ti", 0.7679, 0.9522, 0.8953], ["Al", 0.6266, 0.4474, 0.7639], ["O", 0.3214, 0.8299, 0.6905], ["O", 0.1646, 0.7936, 0.9608], ["O", 0.8371, 0.5667, 0.7515], ["O", 0.1417, 0.3327, 0.7574], ["Al", 0.9137, 0.1045, 0.6774], ["N", 0.326, 0.5264, 0.7182], ["Al", 0.6883, 0.1771, 0.6672], ["O", 0.5299, 0.531, 0.6571], ["Al", 0.3157, 0.1519, 0.9158], ["O", 0.1304, 0.7795, 0.7517], ["O", 0.1318, 0.8789, 0.8046], ["O", 0.0198, 0.5051, 0.961], ["Al", 0.0071, 0.8426, 0.6729], ["O", 0.6617, 0.828, 0.9604], ["O", 0.7346, 0.7455, 0.701], ["Al", 0.8185, 0.8189, 0.9466], ["Al", 0.686, 0.8619, 0.7177], ["Ti", 0.7736, 0.3604, 0.7284], ["O", 0.3045, 0.0369, 0.7488], ["Ti", 0.5069, 0.8334, 0.9435], ["Al", 0.6881, 0.692, 0.6648], ["O", 0.3749, 0.858, 0.7972], ["N", 0.0765, 0.2478, 0.6965], ["O", 0.4677, 0.1254, 0.7004], ["O", 0.612, 0.4182, 0.8019], ["Al", 0.7458, 0.4014, 0.819], ["Al", 0.2484, 0.2462, 0.8534], ["Al", 0.9127, 0.9288, 0.8398], ["Ti", 0.3659, 0.438, 0.6839], ["N", 0.5215, 0.0153, 0.6532], ["Al", 0.9583, 0.3314, 0.9439], ["O", 0.9335, 0.7909, 0.855], ["N", 0.8276, 0.8311, 0.9075], ["Al", 0.6669, 0.0064, 0.8411], ["N", 0.3841, 0.6816, 0.8468], ["O", 0.6452, 0.9509, 0.8044], ["O", 0.7669, 0.5385, 0.8895], ["N", 0.6075, 0.29, 0.7462]]}, "structure_after_r2scan": {"lattice_angstrom": [[9.567, 5.524, 0.0], [-9.567, 5.524, 0.0], [0.0, 0.0, 45.799]], "sites_fractional": [["Ga", 0.0033, 0.5037, 0.613], ["Ga", 0.1652, 0.834, 0.6121], ["Ga", 0.0009, 0.0035, 0.6164], ["Ga", 0.1793, 0.3356, 0.6141], ["Ga", 0.3322, 0.6657, 0.6116], ["Ga", 0.331, 0.1639, 0.6127], ["Ga", 0.5027, 0.5028, 0.6148], ["Ga", 0.6673, 0.8359, 0.6093], ["Ga", 0.5034, 0.0044, 0.6117], ["Ga", 0.6702, 0.3348, 0.6104], ["Ga", 0.8397, 0.6741, 0.6119], ["Ga", 0.838, 0.1683, 0.611], ["N", 0.166, 0.6682, 0.5979], ["N", 0.334, 0.999, 0.5983], ["N", 0.1661, 0.166, 0.5988], ["N", 0.3392, 0.5021, 0.5987], ["N", 0.4997, 0.8354, 0.5975], ["N", 0.5002, 0.3345, 0.6002], ["N", 0.6676, 0.6663, 0.5983], ["N", 0.8369, 0.0014, 0.5982], ["N", 0.6711, 0.1691, 0.5972], ["N", 0.8373, 0.5038, 0.5981], ["N", 0.0037, 0.8412, 0.5984], ["N", 0.0097, 0.3383, 0.6005], ["Ga", 0.1664, 0.6671, 0.5558], ["Ga", 0.3331, 0.9995, 0.556], ["Ga", 0.1656, 0.1659, 0.5566], ["Ga", 0.3343, 0.4999, 0.5562], ["Ga", 0.4995, 0.8337, 0.5555], ["Ga", 0.4994, 0.3338, 0.5566], ["Ga", 0.6664, 0.6656, 0.5559], ["Ga", 0.835, 0.0003, 0.5559], ["Ga", 0.667, 0.1665, 0.5553], ["Ga", 0.8345, 0.5011, 0.5558], ["Ga", 0.0007, 0.8354, 0.5563], ["Ga", 0.0025, 0.3348, 0.5568], ["N", 0.0, 0.5, 0.5419], ["N", 0.1667, 0.8333, 0.5419], ["N", 0.0, 0.0, 0.5419], ["N", 0.1667, 0.3333, 0.5419], ["N", 0.3333, 0.6667, 0.5419], ["N", 0.3333, 0.1667, 0.5419], ["N", 0.5, 0.5, 0.5419], ["N", 0.6667, 0.8333, 0.5419], ["N", 0.5, 0.0, 0.5419], ["N", 0.6667, 0.3333, 0.5419], ["N", 0.8333, 0.6667, 0.5419], ["N", 0.8333, 0.1667, 0.5419], ["Ga", 0.0, 0.5, 0.4992], ["Ga", 0.1667, 0.8333, 0.4992], ["Ga", 0.0, 0.0, 0.4992], ["Ga", 0.1667, 0.3333, 0.4992], ["Ga", 0.3333, 0.6667, 0.4992], ["Ga", 0.3333, 0.1667, 0.4992], ["Ga", 0.5, 0.5, 0.4992], ["Ga", 0.6667, 0.8333, 0.4992], ["Ga", 0.5, 0.0, 0.4992], ["Ga", 0.6667, 0.3333, 0.4992], ["Ga", 0.8333, 0.6667, 0.4992], ["Ga", 0.8333, 0.1667, 0.4992], ["N", 0.1667, 0.6667, 0.4852], ["N", 0.3333, 1.0, 0.4852], ["N", 0.1667, 0.1667, 0.4852], ["N", 0.3333, 0.5, 0.4852], ["N", 0.5, 0.8333, 0.4852], ["N", 0.5, 0.3333, 0.4852], ["N", 0.6667, 0.6667, 0.4852], ["N", 0.8333, 1.0, 0.4852], ["N", 0.6667, 0.1667, 0.4852], ["N", 0.8333, 0.5, 0.4852], ["N", 0.0, 0.8333, 0.4852], ["N", 1.0, 0.3333, 0.4852], ["Ga", 0.1667, 0.6667, 0.4425], ["Ga", 0.3333, 1.0, 0.4425], ["Ga", 0.1667, 0.1667, 0.4425], ["Ga", 0.3333, 0.5, 0.4425], ["Ga", 0.5, 0.8333, 0.4425], ["Ga", 0.5, 0.3333, 0.4425], ["Ga", 0.6667, 0.6667, 0.4425], ["Ga", 0.8333, 1.0, 0.4425], ["Ga", 0.6667, 0.1667, 0.4425], ["Ga", 0.8333, 0.5, 0.4425], ["Ga", 0.0, 0.8333, 0.4425], ["Ga", 1.0, 0.3333, 0.4425], ["N", 0.0, 0.5, 0.4285], ["N", 0.1667, 0.8333, 0.4285], ["N", 0.0, 0.0, 0.4285], ["N", 0.1667, 0.3333, 0.4285], ["N", 0.3333, 0.6667, 0.4285], ["N", 0.3333, 0.1667, 0.4285], ["N", 0.5, 0.5, 0.4285], ["N", 0.6667, 0.8333, 0.4285], ["N", 0.5, 0.0, 0.4285], ["N", 0.6667, 0.3333, 0.4285], ["N", 0.8333, 0.6667, 0.4285], ["N", 0.8333, 0.1667, 0.4285], ["Ga", 0.0, 0.5, 0.3858], ["Ga", 0.1667, 0.8333, 0.3858], ["Ga", 0.0, 0.0, 0.3858], ["Ga", 0.1667, 0.3333, 0.3858], ["Ga", 0.3333, 0.6667, 0.3858], ["Ga", 0.3333, 0.1667, 0.3858], ["Ga", 0.5, 0.5, 0.3858], ["Ga", 0.6667, 0.8333, 0.3858], ["Ga", 0.5, 0.0, 0.3858], ["Ga", 0.6667, 0.3333, 0.3858], ["Ga", 0.8333, 0.6667, 0.3858], ["Ga", 0.8333, 0.1667, 0.3858], ["N", 0.1667, 0.6667, 0.3718], ["N", 0.3333, 1.0, 0.3718], ["N", 0.1667, 0.1667, 0.3718], ["N", 0.3333, 0.5, 0.3718], ["N", 0.5, 0.8333, 0.3718], ["N", 0.5, 0.3333, 0.3718], ["N", 0.6667, 0.6667, 0.3718], ["N", 0.8333, 1.0, 0.3718], ["N", 0.6667, 0.1667, 0.3718], ["N", 0.8333, 0.5, 0.3718], ["N", 0.0, 0.8333, 0.3718], ["N", 1.0, 0.3333, 0.3718], ["H", 0.3333, 1.0, 0.3495], ["H", 0.1667, 0.1667, 0.3495], ["H", 0.3333, 0.5, 0.3495], ["H", 0.5, 0.8333, 0.3495], ["H", 0.6667, 0.6667, 0.3495], ["H", 0.6667, 0.1667, 0.3495], ["H", 0.8333, 0.5, 0.3495], ["H", 0.0, 0.8333, 0.3495], ["H", 1.0, 0.3333, 0.3495], ["Ga", 0.0002, 0.5001, 0.0013], ["Ga", 0.1658, 0.8301, 0.0001], ["Ga", 0.9986, 0.9963, 0.0008], ["Ga", 0.1522, 0.3216, 0.0001], ["Ga", 0.3306, 0.6667, 0.0004], ["Ga", 0.3337, 0.1615, 0.9933], ["Ga", 0.4977, 0.4971, 0.0061], ["Ga", 0.6658, 0.8331, 0.0019], ["Ga", 0.5008, 0.0012, 0.9994], ["Ga", 0.6656, 0.3323, 0.0006], ["Ga", 0.8319, 0.6633, 0.9998], ["Ga", 0.83, 0.1695, 0.0016], ["N", 0.1667, 0.6653, 0.0151], ["N", 0.3332, 0.9989, 0.0123], ["N", 0.1693, 0.1629, 0.0125], ["N", 0.3264, 0.4944, 0.0121], ["N", 0.4989, 0.8332, 0.0141], ["N", 0.4942, 0.3286, 0.0133], ["N", 0.6633, 0.6652, 0.0151], ["N", 0.8323, 0.0009, 0.0142], ["N", 0.6602, 0.1645, 0.0155], ["N", 0.8322, 0.4986, 0.014], ["N", 0.9999, 0.8307, 0.0143], ["N", 0.9968, 0.3344, 0.0162], ["Ga", 0.1663, 0.6667, 0.0571], ["Ga", 0.3336, 0.0006, 0.0554], ["Ga", 0.1683, 0.166, 0.0555], ["Ga", 0.3306, 0.4991, 0.0567], ["Ga", 0.4999, 0.8343, 0.0567], ["Ga", 0.4984, 0.3301, 0.0565], ["Ga", 0.6677, 0.6676, 0.0576], ["Ga", 0.8338, 0.001, 0.0568], ["Ga", 0.6655, 0.166, 0.0571], ["Ga", 0.8334, 0.4998, 0.0566], ["Ga", 0.0005, 0.8331, 0.0566], ["Ga", 0.9994, 0.3338, 0.0575], ["N", 0.0, 0.5, 0.0707], ["N", 0.1667, 0.8333, 0.0707], ["N", 0.0, 0.0, 0.0707], ["N", 0.1667, 0.3333, 0.0707], ["N", 0.3333, 0.6667, 0.0707], ["N", 0.3333, 0.1667, 0.0707], ["N", 0.5, 0.5, 0.0707], ["N", 0.6667, 0.8333, 0.0707], ["N", 0.5, 0.0, 0.0707], ["N", 0.6667, 0.3333, 0.0707], ["N", 0.8333, 0.6667, 0.0707], ["N", 0.8333, 0.1667, 0.0707], ["Ga", 0.0, 0.5, 0.1134], ["Ga", 0.1667, 0.8333, 0.1134], ["Ga", 0.0, 0.0, 0.1134], ["Ga", 0.1667, 0.3333, 0.1134], ["Ga", 0.3333, 0.6667, 0.1134], ["Ga", 0.3333, 0.1667, 0.1134], ["Ga", 0.5, 0.5, 0.1134], ["Ga", 0.6667, 0.8333, 0.1134], ["Ga", 0.5, 0.0, 0.1134], ["Ga", 0.6667, 0.3333, 0.1134], ["Ga", 0.8333, 0.6667, 0.1134], ["Ga", 0.8333, 0.1667, 0.1134], ["N", 0.1667, 0.6667, 0.1274], ["N", 0.3333, 1.0, 0.1274], ["N", 0.1667, 0.1667, 0.1274], ["N", 0.3333, 0.5, 0.1274], ["N", 0.5, 0.8333, 0.1274], ["N", 0.5, 0.3333, 0.1274], ["N", 0.6667, 0.6667, 0.1274], ["N", 0.8333, 1.0, 0.1274], ["N", 0.6667, 0.1667, 0.1274], ["N", 0.8333, 0.5, 0.1274], ["N", 0.0, 0.8333, 0.1274], ["N", 1.0, 0.3333, 0.1274], ["Ga", 0.1667, 0.6667, 0.1701], ["Ga", 0.3333, 1.0, 0.1701], ["Ga", 0.1667, 0.1667, 0.1701], ["Ga", 0.3333, 0.5, 0.1701], ["Ga", 0.5, 0.8333, 0.1701], ["Ga", 0.5, 0.3333, 0.1701], ["Ga", 0.6667, 0.6667, 0.1701], ["Ga", 0.8333, 1.0, 0.1701], ["Ga", 0.6667, 0.1667, 0.1701], ["Ga", 0.8333, 0.5, 0.1701], ["Ga", 0.0, 0.8333, 0.1701], ["Ga", 1.0, 0.3333, 0.1701], ["N", 0.0, 0.5, 0.1841], ["N", 0.1667, 0.8333, 0.1841], ["N", 0.0, 0.0, 0.1841], ["N", 0.1667, 0.3333, 0.1841], ["N", 0.3333, 0.6667, 0.1841], ["N", 0.3333, 0.1667, 0.1841], ["N", 0.5, 0.5, 0.1841], ["N", 0.6667, 0.8333, 0.1841], ["N", 0.5, 0.0, 0.1841], ["N", 0.6667, 0.3333, 0.1841], ["N", 0.8333, 0.6667, 0.1841], ["N", 0.8333, 0.1667, 0.1841], ["Ga", 0.0, 0.5, 0.2268], ["Ga", 0.1667, 0.8333, 0.2268], ["Ga", 0.0, 0.0, 0.2268], ["Ga", 0.1667, 0.3333, 0.2268], ["Ga", 0.3333, 0.6667, 0.2268], ["Ga", 0.3333, 0.1667, 0.2268], ["Ga", 0.5, 0.5, 0.2268], ["Ga", 0.6667, 0.8333, 0.2268], ["Ga", 0.5, 0.0, 0.2268], ["Ga", 0.6667, 0.3333, 0.2268], ["Ga", 0.8333, 0.6667, 0.2268], ["Ga", 0.8333, 0.1667, 0.2268], ["N", 0.1667, 0.6667, 0.2408], ["N", 0.3333, 1.0, 0.2408], ["N", 0.1667, 0.1667, 0.2408], ["N", 0.3333, 0.5, 0.2408], ["N", 0.5, 0.8333, 0.2408], ["N", 0.5, 0.3333, 0.2408], ["N", 0.6667, 0.6667, 0.2408], ["N", 0.8333, 1.0, 0.2408], ["N", 0.6667, 0.1667, 0.2408], ["N", 0.8333, 0.5, 0.2408], ["N", 0.0, 0.8333, 0.2408], ["N", 1.0, 0.3333, 0.2408], ["H", 0.3333, 1.0, 0.2631], ["H", 0.1667, 0.1667, 0.2631], ["H", 0.3333, 0.5, 0.2631], ["H", 0.5, 0.8333, 0.2631], ["H", 0.6667, 0.6667, 0.2631], ["H", 0.6667, 0.1667, 0.2631], ["H", 0.8333, 0.5, 0.2631], ["H", 0.0, 0.8333, 0.2631], ["H", 1.0, 0.3333, 0.2631], ["O", 0.1929, 0.2093, 0.922], ["Ti", 0.3544, 0.8186, 0.8369], ["O", 0.3091, 0.1223, 0.6517], ["O", 0.8087, 0.2094, 0.9643], ["O", 0.7574, 0.2409, 0.7005], ["O", 0.344, 0.1405, 0.9545], ["O", 0.9687, 0.9735, 0.9607], ["O", 0.3716, 0.2638, 0.8831], ["Ti", 0.1859, 0.1623, 0.6806], ["O", 0.7792, 0.0132, 0.7007], ["O", 0.0659, 0.2649, 0.9644], ["N", 0.9974, 0.0068, 0.6585], ["Al", 0.1686, 0.6765, 0.6702], ["N", 0.9721, 0.4262, 0.7463], ["Ti", 0.4834, 0.8283, 0.6657], ["O", 0.8275, 0.3234, 0.9186], ["O", 0.6136, 0.5733, 0.742], ["Al", 0.0277, 0.7484, 0.8282], ["O", 0.0913, 0.4022, 0.9159], ["Ti", 0.9813, 0.3437, 0.7824], ["Al", 0.0775, 0.1485, 0.7654], ["Ti", 0.3531, 0.0089, 0.6765], ["O", 0.2849, 0.7338, 0.9068], ["Ti", 0.1165, 0.3961, 0.7224], ["N", 0.3647, 0.1621, 0.8304], ["Ti", 0.445, 0.1447, 0.865], ["N", 0.8956, 0.116, 0.915], ["Al", 0.781, 0.6385, 0.7221], ["Al", 0.0113, 0.6149, 0.7366], ["Al", 0.4244, 0.2041, 0.733], ["O", 0.7896, 0.1346, 0.8657], ["Al", 0.0311, 0.1269, 0.9392], ["Al", 0.8873, 0.7155, 0.8909], ["O", 0.1265, 0.4751, 0.8126], ["O", 0.7591, 0.9093, 0.8551], ["Al", 0.789, 0.9638, 0.7843], ["O", 0.5148, 0.7824, 0.7023], ["O", 0.708, 0.3381, 0.65], ["O", 0.393, 0.8199, 0.7481], ["O", 0.0253, 0.0044, 0.7437], ["O", 0.2066, 0.1698, 0.7898], ["Al", 0.1892, 0.0459, 0.8147], ["O", 0.6684, 0.8672, 0.756], ["N", 0.9377, 0.4166, 0.8678], ["O", 0.9201, 0.1436, 0.7795], ["O", 0.38, 0.5338, 0.9057], ["N", 0.8402, 0.6789, 0.6533], ["Al", 0.114, 0.9195, 0.7334], ["O", 0.6413, 0.8137, 0.6496], ["O", 0.8283, 0.3184, 0.8007], ["Al", 0.3244, 0.5386, 0.8164], ["N", 0.3524, 0.2911, 0.7028], ["O", 0.637, 0.3231, 0.9615], ["Al", 0.4302, 0.5183, 0.7521], ["Al", 0.2312, 0.3745, 0.9051], ["O", 0.5588, 0.8354, 0.9052], ["O", 0.8296, 0.1619, 0.651], ["Ti", 0.1359, 0.6628, 0.9362], ["O", 0.1729, 0.9879, 0.6963], ["O", 0.1419, 0.3042, 0.8708], ["O", 0.4234, 0.3549, 0.7636], ["Al", 0.8308, 0.5088, 0.6644], ["O", 0.8119, 0.6731, 0.9617], ["Al", 0.4006, 0.6773, 0.8874], ["O", 0.3352, 0.388, 0.8269], ["Al", 0.4999, 0.8059, 0.778], ["N", 0.4227, 0.6167, 0.7832], ["O", 0.5339, 0.9998, 0.9577], ["O", 0.2486, 0.3322, 0.6519], ["O", 0.0424, 0.7194, 0.9082], ["O", 0.9174, 0.5672, 0.8219], ["O", 0.5769, 0.2114, 0.9042], ["Al", 0.3373, 0.7094, 0.7177], ["O", 0.1418, 0.8168, 0.6535], ["O", 0.9719, 0.7572, 0.7105], ["Ti", 0.9594, 0.2723, 0.8826], ["Al", 0.0491, 0.5341, 0.8397], ["Ti", 0.7601, 0.3763, 0.8839], ["Al", 0.2922, 0.8836, 0.7673], ["Al", 0.4021, 0.3069, 0.8021], ["O", 0.3485, 0.6912, 0.9602], ["N", 0.2985, 0.0065, 0.8904], ["O", 0.1343, 0.6033, 0.708], ["O", 0.0011, 0.5352, 0.654], ["O", 0.5025, 0.9854, 0.8529], ["N", 0.3205, 0.6717, 0.6522], ["Ti", 0.6556, 0.2062, 0.9388], ["Al", 0.2002, 0.8193, 0.8869], ["O", 0.8823, 0.9023, 0.8031], ["O", 0.6533, 0.3028, 0.8501], ["O", 0.091, 0.0706, 0.8436], ["N", 0.1599, 0.7282, 0.8506], ["O", 0.7794, 0.4965, 0.7006], ["Ti", 0.7702, 0.9509, 0.8954], ["Al", 0.6313, 0.4495, 0.764], ["O", 0.3215, 0.8299, 0.6909], ["O", 0.1664, 0.7943, 0.9608], ["O", 0.8342, 0.5652, 0.752], ["O", 0.1388, 0.3286, 0.7573], ["Al", 0.9125, 0.1043, 0.6775], ["N", 0.3249, 0.5266, 0.7184], ["Al", 0.6874, 0.1773, 0.6668], ["O", 0.529, 0.5329, 0.6568], ["Al", 0.3143, 0.1472, 0.916], ["O", 0.1268, 0.7766, 0.7519], ["O", 0.1378, 0.8787, 0.8043], ["O", 0.0242, 0.504, 0.9609], ["Al", 0.0068, 0.8448, 0.6733], ["O", 0.6614, 0.8253, 0.9604], ["O", 0.7314, 0.7435, 0.7013], ["Al", 0.8183, 0.8166, 0.9464], ["Al", 0.6849, 0.8613, 0.7181], ["Ti", 0.7708, 0.3553, 0.7285], ["O", 0.3008, 0.0346, 0.7501], ["Ti", 0.5064, 0.8311, 0.9433], ["Al", 0.687, 0.6931, 0.6649], ["O", 0.3728, 0.8518, 0.7981], ["N", 0.0753, 0.2488, 0.6961], ["O", 0.4609, 0.1238, 0.7017], ["O", 0.6123, 0.4182, 0.802], ["Al", 0.748, 0.4026, 0.8188], ["Al", 0.2508, 0.2439, 0.8532], ["Al", 0.9147, 0.9267, 0.8396], ["Ti", 0.3654, 0.4406, 0.6839], ["N", 0.5204, 0.0167, 0.6534], ["Al", 0.9614, 0.3303, 0.9436], ["O", 0.9385, 0.7911, 0.855], ["N", 0.8296, 0.8298, 0.9074], ["Al", 0.6689, 0.0058, 0.8416], ["N", 0.3858, 0.6766, 0.8473], ["O", 0.644, 0.9472, 0.8052], ["O", 0.7696, 0.5384, 0.8892], ["N", 0.6071, 0.2892, 0.7465]]}, "definitions": "The barrier for holes is the channel's valence edge less the insulator's, and that for electrons is the insulator's conduction edge less the channel's. By our own rule, the glass's valence edge passes over one filled level for every 20 anions, which in oxides usually puts it 0.2 to 0.7 eV under the highest, and with nitrogen can put it further. Its conduction edge passes over up to as many empty levels that are spread over fewer than ten atoms.", "run_times": ["r²SCAN and HSE06 on the channel's crystal (4 atoms): 11 s on 16 vCPUs (Intel Xeon).", "melt, quench and vibrations of the glass with PET-MAD, 6 runs (125 atoms): 2,879 to 2,995 s each on 4 vCPUs (AMD EPYC).", "r²SCAN relaxation of the glass in the DFT code, 6 runs (125 atoms): 216 to 622 s each on 16 vCPUs (Intel Xeon).", "levels of the glass in the DFT code, once with HSE06 and twice with dielectric-dependent PBE0, 6 runs (125 atoms): 297 to 568 s each on 16 vCPUs (Intel Xeon).", "melt and quench of the insulator on the channel with PET-MAD, 10 runs (301 atoms): 1,548 to 1,839 s each on 16 vCPUs (AMD EPYC).", "r²SCAN relaxation of the stack in the DFT code, 10 runs (391 atoms): 313 to 808 s each on 16 vCPUs (Intel Xeon)."]}